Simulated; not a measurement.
{"what": "Modifying a surface, as before an etch: added F, on bare Nb(100)", "coverage": "8 F atoms in the cell, which is 9.2 per nm², or 1 for each (1×1) cell of the unreconstructed face", "series": "The coverage changes, through 1, 2, 4, 6, 8, 12, 16 and 24 in the cell.", "method": "Plane-wave PAW DFT in our DFT code, with a smooth cutoff centred on 570 eV, a shifted 4×4 mesh, a dipole correction, and Gaussian smearing of 0.2 eV, extrapolated to zero. Slabs and gases were relaxed in r²SCAN+rVV10. RPBE and rev-vdW-DF2 are single points on the r²SCAN+rVV10 structures and lattice, and of those only rev-vdW-DF2 has dispersion. The cell keeps the untreated lattice, so a modified layer can be strained. Energies have no zero-point, thermal or spin–orbit terms, and none is a barrier. Each slab's energy had a search for lower electronic states, spin-polarised ones included. Each gas is the lowest of a few shapes, in each functional's own lowest spin, which needn't be the measured ground state.", "starting_surface": "Nb₅₆, over 86.8 Å². The slab was cut from the bulk crystal, with 7 atomic layers. The lowest 2 are held at the bulk's places.", "search": "Basin hopping with short anneals, on the learned potentials PET-MAD-XS and PET-MAD-S (1.6), which have no spin, tried 13,714 structures, with the added atoms on the surface, in its bonds and beneath it. The surface's own atoms could move, but none was added or lost. A structure didn't count if a molecule had come off, if two like added atoms had bonded, if one lay among the held atoms, or if it stood over 6 Å above the starting top. DFT calculated 8 of them and relaxed 6, with PET-MAD-S choosing the optimiser's steps. 8 others went uncalculated, for want of time. The lowest in this cell needn't be the real surface's form, nor one that it can reach.", "known_errors": "This kind's check against measurements passed for structures, and missed for energies and levels. In r²SCAN+rVV10, 25 bond lengths of adatoms on metals, Si and Ge were off by a mean 1.3% (0.03 Å), and the commonest site was right in all 30 layers, though for I on Ni(100) the lowest structure was a rebuilt one, and not the measured overlayer. It overbound H, O, Cl and I on metals by a mean 12% of the bond to the free atom (0.41 eV in 14 cases, against a mark of 8%), and by 28% in the four with a halogen. On those 14, rev-vdW-DF2 erred by 12% and RPBE by 5%. They take the lowest calculated coverage, which can be below the measured one. In r²SCAN+rVV10, eight changes of a work function, ionisation energy or electron affinity were off by a mean 38% (0.51 eV, against a mark of 25%), and 11 of 12 measured signs were right. The largest error was 87% (2.6 eV), for O on diamond, where the search found a rebuilt layer that the real surface needn't have. Against nine measured enthalpies of reactions among main-group gases, the bare electronic energies were off by a mean 2% (0.16 eV) in r²SCAN+rVV10, 8% in RPBE, 5% in rev-vdW-DF2 and 2% in HSE06. Against four of tungsten's fluorides, which also lack spin–orbit coupling, r²SCAN+rVV10 overbound by a mean 7% (0.9 eV). Removal energies haven't been checked against measurements, and aren't etch rates. They can jump by several eV between coverages, with how well the hole heals. Of about 1,600 whose remaining atoms another calculation also reached, a fifth were over 10% lower with the rest in its lowest known form. RPBE's removal energies can be far below the others'. In one test each on Si, TiN and HfO₂, relaxing the slabs in RPBE at its own volume raised them by 1, 5 and 19% (up to 0.65 eV), which closed under a fifth of that difference. A second search, twice as hard and from another seed, ended over 0.05 eV a cell above or below the first in 3 of 78 plain overlayers, and in 33 of 76 rebuilt layers. Those 33 differed by a median 3% of the mean reaction energy (0.04 eV), and four by over 10%. On the same structures and one k-point, VASP differed from our DFT code by a mean 0.7% in both 173 reaction energies (0.01 eV) and 100 removal energies (0.03 eV).", "doubts": ["Some of these results are doubtful; see the notes after them."], "lowest_structure_in_r²SCAN+rVV10": "The added atoms lie on the surface, and break none of its back bonds.", "reaction_energies_eV (negative is downhill)": [{"reaction": "1/2 F₂(g) → F(surface)", "mean_from_the_starting_surface": {"r²SCAN+rVV10": -5.07, "RPBE": -4.47, "rev-vdW-DF2": -4.76}, "methods_on_its_sign": "they agree", "mean_from_6_to_8_in_the_cell": {"r²SCAN+rVV10": -4.86, "RPBE": -4.23, "rev-vdW-DF2": -4.56}}, {"reaction": "F(g) → F(surface)", "mean_from_the_starting_surface": {"r²SCAN+rVV10": -5.93, "RPBE": -5.45, "rev-vdW-DF2": -5.94}, "methods_on_its_sign": "they agree"}, {"reaction": "HF(g) → F(surface) + 1/2 H₂(g)", "mean_from_the_starting_surface": {"r²SCAN+rVV10": -2.26, "RPBE": -1.77, "rev-vdW-DF2": -2.05}, "methods_on_its_sign": "they agree"}], "taking_off_an_atom": {"about": "The energy to take one atom of the surface into the gas, alone or with ligands from within 5 Å. PET-MAD-S ranked up to 12 unlike atoms that have enough within that reach, mostly with only their own and the nearest others, and DFT relaxed what the easiest of those left behind. That had no further search, so each value is an upper bound on its reaction's energy in this cell. A lone atom was taken from a modified site. Bonds and moves are net changes, since a like atom can drop into the hole. Only these products were tried.", "from_this_surface": [{"leaves_as": "Nb(g)", "its_unpaired_electrons_in_r²SCAN+rVV10": 5, "energy_eV": {"r²SCAN+rVV10": 7.44, "RPBE": 7.46, "rev-vdW-DF2": 8.13}, "methods_on_the_sign": "they agree", "bonds_cut": {"Nb–Nb": 6, "Nb–F": 2}, "net_bonds_gained_by_the_rest": {"Nb–F": 4}, "atoms_tried": 2, "largest_move_of_the_rest_Å": 1.48}, {"leaves_as": "NbF₃(g)", "its_unpaired_electrons_in_r²SCAN+rVV10": 2, "energy_eV": {"r²SCAN+rVV10": 6.17, "RPBE": 4.43, "rev-vdW-DF2": 5.82}, "methods_on_the_sign": "they agree", "bonds_cut": {"Nb–Nb": 6, "Nb–F": 4}, "net_bonds_gained_by_the_rest": {"Nb–Nb": 1}, "its_ligands": "It had 2 of its 3 ligands, and took 1 from other atoms.", "atoms_tried": 4, "largest_move_of_the_rest_Å": 0.44}, {"leaves_as": "NbF₅(g)", "its_unpaired_electrons_in_r²SCAN+rVV10": 0, "energy_eV": {"r²SCAN+rVV10": 6.32, "RPBE": 4.03, "rev-vdW-DF2": 5.51}, "methods_on_the_sign": "they agree", "bonds_cut": {"Nb–Nb": 6, "Nb–F": 8}, "its_ligands": "It had 2 of its 5 ligands, and took 3 from other atoms.", "atoms_tried": 4, "largest_move_of_the_rest_Å": 0.51}], "from_the_starting_surface": [{"leaves_as": "Nb(g)", "its_unpaired_electrons_in_r²SCAN+rVV10": 5, "energy_eV": {"r²SCAN+rVV10": 7.13, "RPBE": 6.56, "rev-vdW-DF2": 7.65}, "methods_on_the_sign": "they agree", "bonds_cut": {"Nb–Nb": 4}, "atoms_tried": 3, "largest_move_of_the_rest_Å": 0.21, "doubts": ["Some of these results are doubtful; see the notes after them."], "notes_on_the_results": {"doubts": ["It's magnetic in r²SCAN+rVV10 (2.5 μB over all atoms) but hardly or not at all in RPBE, so that may be r²SCAN's known excess of magnetism."]}}]}, "the_modified_layer": {"about": "All in r²SCAN+rVV10, as means over each group. For the surface's own atoms, two numbers are the values before and after the modification. Bonds are judged by distance. A back bond joins two of the starting surface's atoms, other than H and terminal groups, and counts as broken once it's 25% longer or another atom has gone into it. ICOHP (more negative for a stronger covalent bond, and not a bond energy) and the bond order ICOBI come from our DFT code's own, still provisional projection, and compare only between bonds of the same elements. Bader's charges are left out where their basins are in doubt. Löwdin's depend on the projection, and show only trends.", "added_atoms": [{"atoms": "8 F, bonded to 2 Nb", "height_over_those_Å": 1.45, "Bader_charge_e": -0.73, "Löwdin_charge_e": -0.47, "F–Nb": {"length_Å": 2.104, "ICOHP_eV": -3.18, "ICOBI": 0.36}}], "lowest_and_highest_added_atom_over_the_starting_top_Å": [1.65, 1.65], "mean_distance_to_the_nearest_like_added_atom_Å": {"F": 2.63}, "the_surface's_atoms": [{"atoms": "8 Nb, bonded to 2 F of the added atoms", "rise_Å": 0.2, "Bader_charge_e": [-0.1, 0.72], "change_of_Löwdin_charge_e": 0.56, "size_of_the_Hirshfeld_moment_μB": [0.05, 0.18], "back_bonds_an_atom": {"before": 4.8, "kept": 4.8, "new": {"Nb": 2.0}}, "kept_back_bonds": {"to": "Nb", "length_Å": [2.8, 2.955], "ICOHP_eV": [-2.1, -1.79], "ICOBI": [0.626, 0.511]}}], "broken_back_bonds_in_the_cell": 0, "the_cell's_net_and_summed_absolute_moments_μB": {"before": [0.0, 4.4], "after": [0.18, 3.9]}}, "levels_eV": {"work_function_before_and_after": {"r²SCAN+rVV10": [3.66, 5.3], "RPBE": [3.42, 5.04], "rev-vdW-DF2": [3.86, 5.43]}, "its_change": {"r²SCAN+rVV10": 1.64, "RPBE": 1.62, "rev-vdW-DF2": 1.56}}, "other_structures": {"others_that_r²SCAN+rVV10_relaxed_to_within_0.01_to_0.2_eV_a_cell": 1}, "structure": {"about": "Relaxed in r²SCAN+rVV10, in Cartesian Å, and without its 32 deepest atoms.", "cell": [[9.317, 0.0, 0.0], [0.0, 9.317, 0.0], [0.0, 0.0, 29.0]], "added": ["F 1.08 6.00 13.36", "F 5.74 6.00 13.36", "F 1.09 3.37 13.36", "F 5.74 3.37 13.36", "F 8.27 1.34 13.36", "F 3.61 1.34 13.36", "F 3.60 8.03 13.36", "F 8.26 8.03 13.36"], "others": ["Nb 6.61 4.68 11.94", "Nb 1.95 4.68 11.94", "Nb 2.74 0.03 11.94", "Nb 7.40 0.03 11.94", "Nb 0.01 7.01 11.87", "Nb 4.67 7.01 11.87", "Nb 0.02 2.35 11.87", "Nb 4.68 2.35 11.87", "Nb 9.23 4.68 10.25", "Nb 4.57 4.68 10.25", "Nb 0.11 0.02 10.25", "Nb 4.77 0.02 10.25", "Nb 2.34 7.00 10.19", "Nb 7.00 7.00 10.19", "Nb 7.00 2.35 10.19", "Nb 2.34 2.35 10.19", "Nb 2.33 4.67 8.61", "Nb 6.99 4.67 8.61", "Nb 2.35 0.01 8.61", "Nb 7.01 0.01 8.61", "Nb 0.01 7.00 8.61", "Nb 4.67 7.00 8.61", "Nb 0.01 2.34 8.61", "Nb 4.67 2.34 8.61"]}, "notes_on_the_results": {"doubts": ["It's magnetic in r²SCAN+rVV10 (3.9 μB over all atoms) but hardly or not at all in RPBE, so that may be r²SCAN's known excess of magnetism.", "In r²SCAN+rVV10 the program warned of: unconfirmed state.", "In RPBE the program warned of: unconfirmed state.", "In rev-vdW-DF2 the program warned of: unconfirmed state.", "Of the starting surface: It's magnetic in r²SCAN+rVV10 (4.4 μB over all atoms) but hardly or not at all in RPBE, so that may be r²SCAN's known excess of magnetism."]}, "run_times": ["r²SCAN+rVV10 relaxation of the starting surface in our DFT code, with other functionals' single points (56 atoms): 2,202 s on 32 vCPUs (AMD EPYC).", "r²SCAN+rVV10 relaxations of a gas in our DFT code, with other functionals' single points, 7 runs (1 to 6 atoms): 29 to 1,851 s each on 8 vCPUs (AMD EPYC, AMD EPYC 9755).", "relaxations with the treatment undone, on the learned potential PET-MAD-S (1.6): 21 s on 32 vCPUs (AMD EPYC 9755).", "r²SCAN+rVV10 relaxations of the surfaces that products leave behind, in our DFT code, with other functionals' single points, 2 runs (55 to 60 atoms): 3,825 to 22,170 s each on 32 vCPUs (Intel Xeon 6975P-C).", "basin hopping on the learned potentials PET-MAD-XS and PET-MAD-S (1.6), 2 runs (64 atoms): 805 to 842 s each on 16 vCPUs (AMD EPYC, Intel Xeon).", "r²SCAN+rVV10 relaxations of a coverage's candidates in our DFT code, with other functionals' single points, 2 runs (64 atoms): 11,455 to 17,554 s each on 32 vCPUs (Intel Xeon 6975P-C)."]}